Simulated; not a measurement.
{"material": "amorphous Ti₀.₉Sc₀.₁O₁.₉₅ on 4H-SiC", "family": "amorphous insulators on GaN and silicon carbide", "design": {"channel": "4H-SiC", "host": "Ti", "guest": "Sc", "share": 0.1, "nitrogen": 0}, "what": "one periodic stack of amorphous Ti₀.₉Sc₀.₁O₁.₉₅ and 4H-SiC(0001), with two interfaces", "formula": "Sc4Ti31C120H24O80Si120", "method": "Quenched from the melt with the learned potential PET-MAD, and partly relaxed in r²SCAN with the channel's inner planes held. The barriers use this stack's line-up, HSE06 edges for the channel, and dielectric-dependent PBE0 edges for the vibrating glass. The channel is two mirrored halves, whose backs are capped with hydrogen and face each other across a gap.", "check_against_measurements": {"summary": "Barriers for holes were compared with 18 photoemission values from three groups, mostly of simple oxides on GaN. A change of insulator within one group's values was 0.63 eV off, against 1.03 eV for predicting no change, but among the metal oxides alone it was hardly better than predicting no change. Barriers for electrons failed the same check (1.6 eV off, no better than no change), and oxynitrides, the interface's own dipole and the other properties are unchecked.", "properties": {"barrier for holes": {"bar": "missed, with an error in a change of 0.63 eV, where 0.5 was allowed and predicting no change gives 1.03", "least_change_taken_as_resolved": "0.65 eV"}}, "failed": {"barrier for electrons": "an error in a change of 1.63 eV, against a bar of 0.50 and 1.60 for predicting no change"}}, "known_limit": "Against 12 measured cases on GaN and SiC, ten of this method's conduction edges were within about 0.8 eV, as often high as low. MgO's was about 3 eV too low, and that of an oxide of Al and Ti 1.5 eV too high. So a change in the barrier for electrons between insulators was no better than predicting none.", "caveats": ["By our own rule, a cell is partly crystallised if its cations' strongest Bragg peak is over half a perfect crystal's. Glassy ones have 0.15 to 0.4 of it, and some lie between.", "The hybrid's gaps of these glasses can miss those of real films by about 2 eV either way. Silica's is 9.9 eV against a measured 8.9 (Afanas'ev and Stesmans, 2000), and MgO's barriers on GaN are 2.3 eV for holes and 0.1 for electrons, against a measured 1.2 and 2.8 (Supardan and colleagues, 2019)."], "quench_ps": 13.8, "partly_crystallised": false, "strongest_bragg_peak_of_the_cations": 0.431, "barriers_ev": {"electrons": -0.192, "holes": 1.819}, "r2scan_gap_at_one_k_point_ev": 1.389, "largest_force_left_ev_angstrom": 0.063, "structure_from_learned_potential": {"lattice_angstrom": [[9.228, 5.328, 0.0], [-9.228, 5.328, 0.0], [0.0, 0.0, 44.975]], "sites_fractional": [["Si", 0.9991, 0.5038, 0.61], ["Si", 0.1651, 0.8355, 0.6098], ["Si", 0.9961, 0.0051, 0.6097], ["Si", 0.1633, 0.3354, 0.6085], ["Si", 0.3282, 0.6666, 0.6088], ["Si", 0.3317, 0.1699, 0.6101], ["Si", 0.4938, 0.4969, 0.6104], ["Si", 0.6658, 0.8332, 0.6096], ["Si", 0.4975, 0.0031, 0.6093], ["Si", 0.6606, 0.3318, 0.61], ["Si", 0.8352, 0.6686, 0.6113], ["Si", 0.8311, 0.1689, 0.608], ["C", 0.1641, 0.6696, 0.5947], ["C", 0.3305, 0.002, 0.5957], ["C", 0.1652, 0.169, 0.5955], ["C", 0.331, 0.5016, 0.5951], ["C", 0.4981, 0.8345, 0.5963], ["C", 0.4971, 0.3342, 0.595], ["C", 0.6651, 0.6647, 0.5971], ["C", 0.8294, 0.0002, 0.5947], ["C", 0.6636, 0.1676, 0.5952], ["C", 0.8303, 0.5001, 0.5966], ["C", 0.9987, 0.8369, 0.5965], ["C", 0.9985, 0.3371, 0.5949], ["Si", 0.1661, 0.6671, 0.5533], ["Si", 0.3327, 0.0004, 0.5536], ["Si", 0.1666, 0.167, 0.5535], ["Si", 0.333, 0.5001, 0.5534], ["Si", 0.4998, 0.8337, 0.5537], ["Si", 0.4995, 0.3335, 0.5535], ["Si", 0.6666, 0.6658, 0.5542], ["Si", 0.8326, 0.9997, 0.5532], ["Si", 0.6659, 0.1668, 0.5534], ["Si", 0.8327, 0.5, 0.5541], ["Si", 0.9997, 0.8339, 0.554], ["Si", 1.0, 0.3344, 0.5532], ["C", 0.1667, 0.5, 0.5395], ["C", 0.3333, 0.8333, 0.5395], ["C", 0.1667, 1.0, 0.5395], ["C", 0.3333, 0.3333, 0.5395], ["C", 0.5, 0.6667, 0.5395], ["C", 0.5, 0.1667, 0.5395], ["C", 0.6667, 0.5, 0.5395], ["C", 0.8333, 0.8333, 0.5395], ["C", 0.6667, 1.0, 0.5395], ["C", 0.8333, 0.3333, 0.5395], ["C", 0.0, 0.6667, 0.5395], ["C", 0.0, 0.1667, 0.5395], ["Si", 0.1667, 0.5, 0.4974], ["Si", 0.3333, 0.8333, 0.4974], ["Si", 0.1667, 1.0, 0.4974], ["Si", 0.3333, 0.3333, 0.4974], ["Si", 0.5, 0.6667, 0.4974], ["Si", 0.5, 0.1667, 0.4974], ["Si", 0.6667, 0.5, 0.4974], ["Si", 0.8333, 0.8333, 0.4974], ["Si", 0.6667, 1.0, 0.4974], ["Si", 0.8333, 0.3333, 0.4974], ["Si", 0.0, 0.6667, 0.4974], ["Si", 0.0, 0.1667, 0.4974], ["C", 0.1667, 0.6667, 0.4833], ["C", 0.3333, 0.0, 0.4833], ["C", 0.1667, 0.1667, 0.4833], ["C", 0.3333, 0.5, 0.4833], ["C", 0.5, 0.8333, 0.4833], ["C", 0.5, 0.3333, 0.4833], ["C", 0.6667, 0.6667, 0.4833], ["C", 0.8333, 0.0, 0.4833], ["C", 0.6667, 0.1667, 0.4833], ["C", 0.8333, 0.5, 0.4833], ["C", 0.0, 0.8333, 0.4833], ["C", 0.0, 0.3333, 0.4833], ["Si", 0.1667, 0.6667, 0.4414], ["Si", 0.3333, 0.0, 0.4414], ["Si", 0.1667, 0.1667, 0.4414], ["Si", 0.3333, 0.5, 0.4414], ["Si", 0.5, 0.8333, 0.4414], ["Si", 0.5, 0.3333, 0.4414], ["Si", 0.6667, 0.6667, 0.4414], ["Si", 0.8333, 0.0, 0.4414], ["Si", 0.6667, 0.1667, 0.4414], ["Si", 0.8333, 0.5, 0.4414], ["Si", 0.0, 0.8333, 0.4414], ["Si", 0.0, 0.3333, 0.4414], ["C", 1.0, 0.5, 0.4275], ["C", 0.1667, 0.8333, 0.4275], ["C", 0.0, 0.0, 0.4275], ["C", 0.1667, 0.3333, 0.4275], ["C", 0.3333, 0.6667, 0.4275], ["C", 0.3333, 0.1667, 0.4275], ["C", 0.5, 0.5, 0.4275], ["C", 0.6667, 0.8333, 0.4275], ["C", 0.5, 1.0, 0.4275], ["C", 0.6667, 0.3333, 0.4275], ["C", 0.8333, 0.6667, 0.4275], ["C", 0.8333, 0.1667, 0.4275], ["Si", 1.0, 0.5, 0.3854], ["Si", 0.1667, 0.8333, 0.3854], ["Si", 0.0, 0.0, 0.3854], ["Si", 0.1667, 0.3333, 0.3854], ["Si", 0.3333, 0.6667, 0.3854], ["Si", 0.3333, 0.1667, 0.3854], ["Si", 0.5, 0.5, 0.3854], ["Si", 0.6667, 0.8333, 0.3854], ["Si", 0.5, 1.0, 0.3854], ["Si", 0.6667, 0.3333, 0.3854], ["Si", 0.8333, 0.6667, 0.3854], ["Si", 0.8333, 0.1667, 0.3854], ["C", 0.1667, 0.6667, 0.3714], ["C", 0.3333, 0.0, 0.3714], ["C", 0.1667, 0.1667, 0.3714], ["C", 0.3333, 0.5, 0.3714], ["C", 0.5, 0.8333, 0.3714], ["C", 0.5, 0.3333, 0.3714], ["C", 0.6667, 0.6667, 0.3714], ["C", 0.8333, 0.0, 0.3714], ["C", 0.6667, 0.1667, 0.3714], ["C", 0.8333, 0.5, 0.3714], ["C", 0.0, 0.8333, 0.3714], ["C", 0.0, 0.3333, 0.3714], ["H", 0.1667, 0.6667, 0.3476], ["H", 0.3333, 0.0, 0.3476], ["H", 0.1667, 0.1667, 0.3476], ["H", 0.3333, 0.5, 0.3476], ["H", 0.5, 0.8333, 0.3476], ["H", 0.5, 0.3333, 0.3476], ["H", 0.6667, 0.6667, 0.3476], ["H", 0.8333, 0.0, 0.3476], ["H", 0.6667, 0.1667, 0.3476], ["H", 0.8333, 0.5, 0.3476], ["H", 0.0, 0.8333, 0.3476], ["H", 0.0, 0.3333, 0.3476], ["Si", 0.9993, 0.4997, 0.001], ["Si", 0.1703, 0.8381, 0.999], ["Si", 0.0008, 0.0057, 0.0006], ["Si", 0.1677, 0.3379, 0.0001], ["Si", 0.3331, 0.6681, 0.9999], ["Si", 0.3338, 0.1659, 0.999], ["Si", 0.4994, 0.5046, 0.9991], ["Si", 0.6715, 0.837, 0.9995], ["Si", 0.5005, 0.0044, 0.0008], ["Si", 0.6689, 0.3343, 0.0009], ["Si", 0.8322, 0.6667, 0.0001], ["Si", 0.8326, 0.1678, 0.002], ["C", 0.1662, 0.6688, 0.0134], ["C", 0.3338, 0.0018, 0.0147], ["C", 0.1696, 0.171, 0.0134], ["C", 0.334, 0.502, 0.0143], ["C", 0.5019, 0.8359, 0.0129], ["C", 0.5005, 0.3363, 0.0124], ["C", 0.6666, 0.6682, 0.0137], ["C", 0.8336, 0.0021, 0.0151], ["C", 0.6668, 0.1683, 0.0152], ["C", 0.8341, 0.5019, 0.0146], ["C", 0.0006, 0.8356, 0.0127], ["C", 0.0007, 0.3343, 0.0146], ["Si", 0.1667, 0.6673, 0.0557], ["Si", 0.3332, 0.0002, 0.0561], ["Si", 0.1675, 0.1676, 0.0557], ["Si", 0.3335, 0.5002, 0.056], ["Si", 0.5004, 0.8338, 0.0555], ["Si", 0.4998, 0.3339, 0.0554], ["Si", 0.6664, 0.6668, 0.0558], ["Si", 0.8331, 0.0, 0.0564], ["Si", 0.6665, 0.1668, 0.0566], ["Si", 0.8334, 0.5004, 0.0563], ["Si", 0.0002, 0.8337, 0.0554], ["Si", 0.0004, 0.3335, 0.0564], ["C", 0.1667, 0.5, 0.0699], ["C", 0.3333, 0.8333, 0.0699], ["C", 0.1667, 1.0, 0.0699], ["C", 0.3333, 0.3333, 0.0699], ["C", 0.5, 0.6667, 0.0699], ["C", 0.5, 0.1667, 0.0699], ["C", 0.6667, 0.5, 0.0699], ["C", 0.8333, 0.8333, 0.0699], ["C", 0.6667, 1.0, 0.0699], ["C", 0.8333, 0.3333, 0.0699], ["C", 0.0, 0.6667, 0.0699], ["C", 0.0, 0.1667, 0.0699], ["Si", 0.1667, 0.5, 0.112], ["Si", 0.3333, 0.8333, 0.112], ["Si", 0.1667, 1.0, 0.112], ["Si", 0.3333, 0.3333, 0.112], ["Si", 0.5, 0.6667, 0.112], ["Si", 0.5, 0.1667, 0.112], ["Si", 0.6667, 0.5, 0.112], ["Si", 0.8333, 0.8333, 0.112], ["Si", 0.6667, 1.0, 0.112], ["Si", 0.8333, 0.3333, 0.112], ["Si", 0.0, 0.6667, 0.112], ["Si", 0.0, 0.1667, 0.112], ["C", 0.1667, 0.6667, 0.126], ["C", 0.3333, 0.0, 0.126], ["C", 0.1667, 0.1667, 0.126], ["C", 0.3333, 0.5, 0.126], ["C", 0.5, 0.8333, 0.126], ["C", 0.5, 0.3333, 0.126], ["C", 0.6667, 0.6667, 0.126], ["C", 0.8333, 0.0, 0.126], ["C", 0.6667, 0.1667, 0.126], ["C", 0.8333, 0.5, 0.126], ["C", 0.0, 0.8333, 0.126], ["C", 0.0, 0.3333, 0.126], ["Si", 0.1667, 0.6667, 0.168], ["Si", 0.3333, 0.0, 0.168], ["Si", 0.1667, 0.1667, 0.168], ["Si", 0.3333, 0.5, 0.168], ["Si", 0.5, 0.8333, 0.168], ["Si", 0.5, 0.3333, 0.168], ["Si", 0.6667, 0.6667, 0.168], ["Si", 0.8333, 0.0, 0.168], ["Si", 0.6667, 0.1667, 0.168], ["Si", 0.8333, 0.5, 0.168], ["Si", 0.0, 0.8333, 0.168], ["Si", 0.0, 0.3333, 0.168], ["C", 1.0, 0.5, 0.1818], ["C", 0.1667, 0.8333, 0.1818], ["C", 0.0, 0.0, 0.1818], ["C", 0.1667, 0.3333, 0.1818], ["C", 0.3333, 0.6667, 0.1818], ["C", 0.3333, 0.1667, 0.1818], ["C", 0.5, 0.5, 0.1818], ["C", 0.6667, 0.8333, 0.1818], ["C", 0.5, 1.0, 0.1818], ["C", 0.6667, 0.3333, 0.1818], ["C", 0.8333, 0.6667, 0.1818], ["C", 0.8333, 0.1667, 0.1818], ["Si", 1.0, 0.5, 0.2239], ["Si", 0.1667, 0.8333, 0.2239], ["Si", 0.0, 0.0, 0.2239], ["Si", 0.1667, 0.3333, 0.2239], ["Si", 0.3333, 0.6667, 0.2239], ["Si", 0.3333, 0.1667, 0.2239], ["Si", 0.5, 0.5, 0.2239], ["Si", 0.6667, 0.8333, 0.2239], ["Si", 0.5, 1.0, 0.2239], ["Si", 0.6667, 0.3333, 0.2239], ["Si", 0.8333, 0.6667, 0.2239], ["Si", 0.8333, 0.1667, 0.2239], ["C", 0.1667, 0.6667, 0.238], ["C", 0.3333, 0.0, 0.238], ["C", 0.1667, 0.1667, 0.238], ["C", 0.3333, 0.5, 0.238], ["C", 0.5, 0.8333, 0.238], ["C", 0.5, 0.3333, 0.238], ["C", 0.6667, 0.6667, 0.238], ["C", 0.8333, 0.0, 0.238], ["C", 0.6667, 0.1667, 0.238], ["C", 0.8333, 0.5, 0.238], ["C", 0.0, 0.8333, 0.238], ["C", 0.0, 0.3333, 0.238], ["H", 0.1667, 0.6667, 0.2617], ["H", 0.3333, 0.0, 0.2617], ["H", 0.1667, 0.1667, 0.2617], ["H", 0.3333, 0.5, 0.2617], ["H", 0.5, 0.8333, 0.2617], ["H", 0.5, 0.3333, 0.2617], ["H", 0.6667, 0.6667, 0.2617], ["H", 0.8333, 0.0, 0.2617], ["H", 0.6667, 0.1667, 0.2617], ["H", 0.8333, 0.5, 0.2617], ["H", 0.0, 0.8333, 0.2617], ["H", 0.0, 0.3333, 0.2617], ["Ti", 0.0175, 0.3547, 0.9368], ["O", 0.8318, 0.3249, 0.9186], ["O", 0.6384, 0.3121, 0.6458], ["O", 0.6632, 0.229, 0.6998], ["Ti", 0.8542, 0.1891, 0.8766], ["O", 0.467, 0.4762, 0.6464], ["O", 0.4977, 0.9448, 0.8017], ["O", 0.2489, 0.8606, 0.8555], ["Ti", 0.3526, 0.5347, 0.9376], ["Ti", 0.0047, 0.7051, 0.675], ["Ti", 0.976, 0.5779, 0.8203], ["O", 0.3533, 0.8554, 0.9111], ["O", 0.2499, 0.1036, 0.7397], ["Sc", 0.3418, 0.7704, 0.8256], ["Ti", 0.6563, 0.8458, 0.6851], ["O", 0.9659, 0.6235, 0.9122], ["O", 0.5207, 0.1854, 0.7617], ["O", 0.6964, 0.5006, 0.9154], ["Ti", 0.0874, 0.0284, 0.7198], ["O", 0.8087, 0.0097, 0.8732], ["O", 0.7587, 0.0969, 0.7797], ["O", 0.9642, 0.1846, 0.9163], ["O", 0.3432, 0.4209, 0.905], ["O", 0.7939, 0.8501, 0.8303], ["Ti", 0.3255, 0.3415, 0.6724], ["O", 0.2144, 0.0097, 0.9066], ["O", 0.6663, 0.0134, 0.9186], ["O", 0.2849, 0.3778, 0.8395], ["O", 0.8528, 0.8781, 0.9155], ["O", 0.5057, 0.027, 0.9644], ["O", 0.5179, 0.1664, 0.9149], ["O", 0.0833, 0.0619, 0.8469], ["Ti", 0.2046, 0.9972, 0.8655], ["O", 0.8402, 0.1737, 0.6438], ["O", 0.1032, 0.2965, 0.7937], ["O", 0.7226, 0.6869, 0.8793], ["O", 0.81, 0.0247, 0.6945], ["O", 0.4926, 0.52, 0.9621], ["O", 0.9855, 0.4836, 0.9645], ["Ti", 0.4354, 0.277, 0.7429], ["O", 0.9467, 0.0144, 0.7457], ["Ti", 0.7729, 0.6257, 0.7294], ["Ti", 0.9612, 0.1522, 0.67], ["Ti", 0.5606, 0.2375, 0.8742], ["O", 0.4352, 0.2901, 0.6976], ["O", 0.3382, 0.1815, 0.6465], ["O", 0.8887, 0.3993, 0.8031], ["Ti", 0.1686, 0.5182, 0.6725], ["O", 0.702, 0.7585, 0.7185], ["O", 0.0132, 0.5207, 0.6462], ["O", 0.8745, 0.5493, 0.7043], ["Ti", 0.8344, 0.5044, 0.9385], ["O", 0.3305, 0.148, 0.963], ["O", 0.3614, 0.6204, 0.8012], ["Ti", 0.9256, 0.2811, 0.7826], ["O", 0.4816, 0.8196, 0.6892], ["O", 0.1601, 0.5002, 0.9152], ["O", 0.6747, 0.4176, 0.8619], ["O", 0.374, 0.3663, 0.7672], ["Ti", 0.5111, 0.8562, 0.8964], ["O", 0.294, 0.4747, 0.6916], ["Sc", 0.1559, 0.6997, 0.8877], ["Ti", 0.8498, 0.3604, 0.7085], ["O", 0.1906, 0.8561, 0.9629], ["O", 0.1709, 0.6788, 0.6907], ["O", 0.0105, 0.8364, 0.7017], ["O", 0.9935, 0.3456, 0.6892], ["O", 0.8627, 0.6791, 0.6477], ["O", 0.6703, 0.8258, 0.6458], ["O", 0.1663, 0.3582, 0.9633], ["Ti", 0.8676, 0.8687, 0.8689], ["O", 0.2872, 0.6335, 0.8662], ["O", 0.9938, 0.0228, 0.9649], ["O", 0.8479, 0.6418, 0.8283], ["O", 0.884, 0.1666, 0.8294], ["O", 0.6216, 0.463, 0.7358], ["O", 0.8187, 0.6463, 0.9636], ["Ti", 0.2507, 0.4535, 0.875], ["O", 0.987, 0.0254, 0.6454], ["O", 0.5324, 0.865, 0.8563], ["O", 0.6839, 0.3298, 0.9646], ["O", 0.3862, 0.1558, 0.8573], ["Ti", 0.7472, 0.9176, 0.7477], ["O", 0.5042, 0.6973, 0.9163], ["Ti", 0.08, 0.2218, 0.8322], ["O", 0.5685, 0.5456, 0.8094], ["Ti", 0.6562, 0.1641, 0.9384], ["O", 0.3302, 0.6574, 0.9641], ["O", 0.312, 0.6612, 0.645], ["O", 0.0572, 0.3179, 0.8668], ["Ti", 0.3432, 0.8539, 0.6736], ["O", 0.5909, 0.9441, 0.7386], ["Ti", 0.5684, 0.0463, 0.7676], ["Ti", 0.827, 0.5855, 0.876], ["O", 0.6866, 0.8233, 0.7819], ["O", 0.8282, 0.1663, 0.9653], ["Ti", 0.3177, 0.0036, 0.9373], ["O", 0.9851, 0.5515, 0.8606], ["O", 0.1466, 0.6944, 0.8062], ["O", 0.6798, 0.1674, 0.8644], ["O", 0.1585, 0.3364, 0.6454], ["Sc", 0.6849, 0.6808, 0.9285], ["Ti", 0.3744, 0.466, 0.8012], ["Ti", 0.8549, 0.0105, 0.9395], ["O", 0.4851, 0.0076, 0.6459], ["Sc", 0.6936, 0.9671, 0.823], ["O", 0.834, 0.6834, 0.767], ["Ti", 0.5082, 0.1838, 0.6744], ["Ti", 0.7429, 0.6938, 0.8021], ["O", 0.8994, 0.3376, 0.7456], ["O", 0.0014, 0.8127, 0.8731], ["O", 0.3705, 0.0047, 0.6941], ["O", 0.1672, 0.8312, 0.6468], ["O", 0.6976, 0.8445, 0.9634], ["O", 0.1299, 0.1742, 0.6928]]}, "structure_after_r2scan": {"lattice_angstrom": [[9.228, 5.328, 0.0], [-9.228, 5.328, 0.0], [0.0, 0.0, 44.975]], "sites_fractional": [["Si", 0.9993, 0.5015, 0.6098], ["Si", 0.1657, 0.8328, 0.6091], ["Si", 0.9971, 0.0022, 0.6088], ["Si", 0.1639, 0.3326, 0.6081], ["Si", 0.3286, 0.664, 0.6086], ["Si", 0.3322, 0.1675, 0.6096], ["Si", 0.4941, 0.4943, 0.6102], ["Si", 0.6655, 0.8311, 0.6095], ["Si", 0.4978, 0.0004, 0.6088], ["Si", 0.6611, 0.3296, 0.6094], ["Si", 0.8352, 0.666, 0.6106], ["Si", 0.8315, 0.1661, 0.6078], ["C", 0.1645, 0.667, 0.5946], ["C", 0.3311, 0.0, 0.5955], ["C", 0.1659, 0.1669, 0.5952], ["C", 0.3314, 0.4993, 0.5951], ["C", 0.4982, 0.8322, 0.5962], ["C", 0.4977, 0.3324, 0.5949], ["C", 0.6651, 0.6629, 0.5972], ["C", 0.8295, 0.9977, 0.5946], ["C", 0.6644, 0.1653, 0.5951], ["C", 0.8305, 0.4978, 0.5964], ["C", 0.9991, 0.8344, 0.5961], ["C", 0.9988, 0.3347, 0.5951], ["Si", 0.1661, 0.6666, 0.5532], ["Si", 0.3327, 0.0, 0.5535], ["Si", 0.1669, 0.1668, 0.5533], ["Si", 0.333, 0.4997, 0.5533], ["Si", 0.4998, 0.8333, 0.5537], ["Si", 0.4995, 0.3332, 0.5534], ["Si", 0.6665, 0.6654, 0.5541], ["Si", 0.8324, 0.9992, 0.5532], ["Si", 0.6661, 0.1663, 0.5533], ["Si", 0.8327, 0.4995, 0.5539], ["Si", 0.9998, 0.8334, 0.5537], ["Si", 1.0, 0.3341, 0.5533], ["C", 0.1667, 0.5, 0.5395], ["C", 0.3333, 0.8333, 0.5395], ["C", 0.1667, 1.0, 0.5395], ["C", 0.3333, 0.3333, 0.5395], ["C", 0.5, 0.6667, 0.5395], ["C", 0.5, 0.1667, 0.5395], ["C", 0.6667, 0.5, 0.5395], ["C", 0.8333, 0.8333, 0.5395], ["C", 0.6667, 1.0, 0.5395], ["C", 0.8333, 0.3333, 0.5395], ["C", 0.0, 0.6667, 0.5395], ["C", 0.0, 0.1667, 0.5395], ["Si", 0.1667, 0.5, 0.4974], ["Si", 0.3333, 0.8333, 0.4974], ["Si", 0.1667, 1.0, 0.4974], ["Si", 0.3333, 0.3333, 0.4974], ["Si", 0.5, 0.6667, 0.4974], ["Si", 0.5, 0.1667, 0.4974], ["Si", 0.6667, 0.5, 0.4974], ["Si", 0.8333, 0.8333, 0.4974], ["Si", 0.6667, 1.0, 0.4974], ["Si", 0.8333, 0.3333, 0.4974], ["Si", 0.0, 0.6667, 0.4974], ["Si", 0.0, 0.1667, 0.4974], ["C", 0.1667, 0.6667, 0.4833], ["C", 0.3333, 0.0, 0.4833], ["C", 0.1667, 0.1667, 0.4833], ["C", 0.3333, 0.5, 0.4833], ["C", 0.5, 0.8333, 0.4833], ["C", 0.5, 0.3333, 0.4833], ["C", 0.6667, 0.6667, 0.4833], ["C", 0.8333, 0.0, 0.4833], ["C", 0.6667, 0.1667, 0.4833], ["C", 0.8333, 0.5, 0.4833], ["C", 0.0, 0.8333, 0.4833], ["C", 0.0, 0.3333, 0.4833], ["Si", 0.1667, 0.6667, 0.4414], ["Si", 0.3333, 0.0, 0.4414], ["Si", 0.1667, 0.1667, 0.4414], ["Si", 0.3333, 0.5, 0.4414], ["Si", 0.5, 0.8333, 0.4414], ["Si", 0.5, 0.3333, 0.4414], ["Si", 0.6667, 0.6667, 0.4414], ["Si", 0.8333, 0.0, 0.4414], ["Si", 0.6667, 0.1667, 0.4414], ["Si", 0.8333, 0.5, 0.4414], ["Si", 0.0, 0.8333, 0.4414], ["Si", 0.0, 0.3333, 0.4414], ["C", 1.0, 0.5, 0.4275], ["C", 0.1667, 0.8333, 0.4275], ["C", 0.0, 0.0, 0.4275], ["C", 0.1667, 0.3333, 0.4275], ["C", 0.3333, 0.6667, 0.4275], ["C", 0.3333, 0.1667, 0.4275], ["C", 0.5, 0.5, 0.4275], ["C", 0.6667, 0.8333, 0.4275], ["C", 0.5, 1.0, 0.4275], ["C", 0.6667, 0.3333, 0.4275], ["C", 0.8333, 0.6667, 0.4275], ["C", 0.8333, 0.1667, 0.4275], ["Si", 1.0, 0.5, 0.3854], ["Si", 0.1667, 0.8333, 0.3854], ["Si", 0.0, 0.0, 0.3854], ["Si", 0.1667, 0.3333, 0.3854], ["Si", 0.3333, 0.6667, 0.3854], ["Si", 0.3333, 0.1667, 0.3854], ["Si", 0.5, 0.5, 0.3854], ["Si", 0.6667, 0.8333, 0.3854], ["Si", 0.5, 1.0, 0.3854], ["Si", 0.6667, 0.3333, 0.3854], ["Si", 0.8333, 0.6667, 0.3854], ["Si", 0.8333, 0.1667, 0.3854], ["C", 0.1667, 0.6667, 0.3714], ["C", 0.3333, 0.0, 0.3714], ["C", 0.1667, 0.1667, 0.3714], ["C", 0.3333, 0.5, 0.3714], ["C", 0.5, 0.8333, 0.3714], ["C", 0.5, 0.3333, 0.3714], ["C", 0.6667, 0.6667, 0.3714], ["C", 0.8333, 0.0, 0.3714], ["C", 0.6667, 0.1667, 0.3714], ["C", 0.8333, 0.5, 0.3714], ["C", 0.0, 0.8333, 0.3714], ["C", 0.0, 0.3333, 0.3714], ["H", 0.1667, 0.6667, 0.3476], ["H", 0.3333, 0.0, 0.3476], ["H", 0.1667, 0.1667, 0.3476], ["H", 0.3333, 0.5, 0.3476], ["H", 0.5, 0.8333, 0.3476], ["H", 0.5, 0.3333, 0.3476], ["H", 0.6667, 0.6667, 0.3476], ["H", 0.8333, 0.0, 0.3476], ["H", 0.6667, 0.1667, 0.3476], ["H", 0.8333, 0.5, 0.3476], ["H", 0.0, 0.8333, 0.3476], ["H", 0.0, 0.3333, 0.3476], ["Si", 0.001, 0.4978, 0.0013], ["Si", 0.1714, 0.8355, 0.9991], ["Si", 0.0016, 0.0035, 0.0006], ["Si", 0.1686, 0.3356, 0.0001], ["Si", 0.334, 0.6663, 0.9995], ["Si", 0.3341, 0.1635, 0.9988], ["Si", 0.5004, 0.5026, 0.999], ["Si", 0.6722, 0.8347, 0.9996], ["Si", 0.5011, 0.0023, 0.0008], ["Si", 0.6696, 0.3324, 0.001], ["Si", 0.8332, 0.6647, 0.0003], ["Si", 0.8344, 0.1662, 0.002], ["C", 0.1677, 0.6671, 0.0133], ["C", 0.3346, 0.0001, 0.0146], ["C", 0.1703, 0.169, 0.0133], ["C", 0.3349, 0.5006, 0.014], ["C", 0.5026, 0.8341, 0.0126], ["C", 0.5009, 0.3342, 0.0122], ["C", 0.6674, 0.6663, 0.0137], ["C", 0.8344, 0.0002, 0.015], ["C", 0.6678, 0.1663, 0.015], ["C", 0.8352, 0.5001, 0.0146], ["C", 0.0018, 0.834, 0.0125], ["C", 0.0019, 0.3326, 0.0148], ["Si", 0.1669, 0.667, 0.0557], ["Si", 0.3333, 0.9999, 0.0561], ["Si", 0.1676, 0.1673, 0.0557], ["Si", 0.3336, 0.4999, 0.0559], ["Si", 0.5005, 0.8334, 0.0554], ["Si", 0.4997, 0.3334, 0.0553], ["Si", 0.6664, 0.6664, 0.0558], ["Si", 0.8332, 0.9997, 0.0564], ["Si", 0.6666, 0.1663, 0.0565], ["Si", 0.8336, 0.5, 0.0563], ["Si", 0.0004, 0.8333, 0.0554], ["Si", 0.0005, 0.3331, 0.0564], ["C", 0.1667, 0.5, 0.0699], ["C", 0.3333, 0.8333, 0.0699], ["C", 0.1667, 1.0, 0.0699], ["C", 0.3333, 0.3333, 0.0699], ["C", 0.5, 0.6667, 0.0699], ["C", 0.5, 0.1667, 0.0699], ["C", 0.6667, 0.5, 0.0699], ["C", 0.8333, 0.8333, 0.0699], ["C", 0.6667, 1.0, 0.0699], ["C", 0.8333, 0.3333, 0.0699], ["C", 0.0, 0.6667, 0.0699], ["C", 0.0, 0.1667, 0.0699], ["Si", 0.1667, 0.5, 0.112], ["Si", 0.3333, 0.8333, 0.112], ["Si", 0.1667, 1.0, 0.112], ["Si", 0.3333, 0.3333, 0.112], ["Si", 0.5, 0.6667, 0.112], ["Si", 0.5, 0.1667, 0.112], ["Si", 0.6667, 0.5, 0.112], ["Si", 0.8333, 0.8333, 0.112], ["Si", 0.6667, 1.0, 0.112], ["Si", 0.8333, 0.3333, 0.112], ["Si", 0.0, 0.6667, 0.112], ["Si", 0.0, 0.1667, 0.112], ["C", 0.1667, 0.6667, 0.126], ["C", 0.3333, 0.0, 0.126], ["C", 0.1667, 0.1667, 0.126], ["C", 0.3333, 0.5, 0.126], ["C", 0.5, 0.8333, 0.126], ["C", 0.5, 0.3333, 0.126], ["C", 0.6667, 0.6667, 0.126], ["C", 0.8333, 0.0, 0.126], ["C", 0.6667, 0.1667, 0.126], ["C", 0.8333, 0.5, 0.126], ["C", 0.0, 0.8333, 0.126], ["C", 0.0, 0.3333, 0.126], ["Si", 0.1667, 0.6667, 0.168], ["Si", 0.3333, 0.0, 0.168], ["Si", 0.1667, 0.1667, 0.168], ["Si", 0.3333, 0.5, 0.168], ["Si", 0.5, 0.8333, 0.168], ["Si", 0.5, 0.3333, 0.168], ["Si", 0.6667, 0.6667, 0.168], ["Si", 0.8333, 0.0, 0.168], ["Si", 0.6667, 0.1667, 0.168], ["Si", 0.8333, 0.5, 0.168], ["Si", 0.0, 0.8333, 0.168], ["Si", 0.0, 0.3333, 0.168], ["C", 1.0, 0.5, 0.1818], ["C", 0.1667, 0.8333, 0.1818], ["C", 0.0, 0.0, 0.1818], ["C", 0.1667, 0.3333, 0.1818], ["C", 0.3333, 0.6667, 0.1818], ["C", 0.3333, 0.1667, 0.1818], ["C", 0.5, 0.5, 0.1818], ["C", 0.6667, 0.8333, 0.1818], ["C", 0.5, 1.0, 0.1818], ["C", 0.6667, 0.3333, 0.1818], ["C", 0.8333, 0.6667, 0.1818], ["C", 0.8333, 0.1667, 0.1818], ["Si", 1.0, 0.5, 0.2239], ["Si", 0.1667, 0.8333, 0.2239], ["Si", 0.0, 0.0, 0.2239], ["Si", 0.1667, 0.3333, 0.2239], ["Si", 0.3333, 0.6667, 0.2239], ["Si", 0.3333, 0.1667, 0.2239], ["Si", 0.5, 0.5, 0.2239], ["Si", 0.6667, 0.8333, 0.2239], ["Si", 0.5, 1.0, 0.2239], ["Si", 0.6667, 0.3333, 0.2239], ["Si", 0.8333, 0.6667, 0.2239], ["Si", 0.8333, 0.1667, 0.2239], ["C", 0.1667, 0.6667, 0.238], ["C", 0.3333, 0.0, 0.238], ["C", 0.1667, 0.1667, 0.238], ["C", 0.3333, 0.5, 0.238], ["C", 0.5, 0.8333, 0.238], ["C", 0.5, 0.3333, 0.238], ["C", 0.6667, 0.6667, 0.238], ["C", 0.8333, 0.0, 0.238], ["C", 0.6667, 0.1667, 0.238], ["C", 0.8333, 0.5, 0.238], ["C", 0.0, 0.8333, 0.238], ["C", 0.0, 0.3333, 0.238], ["H", 0.1667, 0.6667, 0.2617], ["H", 0.3333, 0.0, 0.2617], ["H", 0.1667, 0.1667, 0.2617], ["H", 0.3333, 0.5, 0.2617], ["H", 0.5, 0.8333, 0.2617], ["H", 0.5, 0.3333, 0.2617], ["H", 0.6667, 0.6667, 0.2617], ["H", 0.8333, 0.0, 0.2617], ["H", 0.6667, 0.1667, 0.2617], ["H", 0.8333, 0.5, 0.2617], ["H", 0.0, 0.8333, 0.2617], ["H", 0.0, 0.3333, 0.2617], ["Ti", 0.0174, 0.3448, 0.9369], ["O", 0.8345, 0.3216, 0.9195], ["O", 0.6383, 0.3085, 0.6453], ["O", 0.6649, 0.2139, 0.6978], ["Ti", 0.8518, 0.1666, 0.8757], ["O", 0.4675, 0.4705, 0.6463], ["O", 0.4871, 0.908, 0.7986], ["O", 0.2484, 0.8404, 0.8558], ["Ti", 0.3537, 0.5314, 0.9374], ["Ti", 0.0067, 0.6953, 0.6728], ["Ti", 0.9797, 0.5672, 0.8207], ["O", 0.365, 0.8471, 0.9098], ["O", 0.2447, 0.0797, 0.7385], ["Sc", 0.3361, 0.7443, 0.8242], ["Ti", 0.6574, 0.8421, 0.6853], ["O", 0.9733, 0.615, 0.9131], ["O", 0.5132, 0.143, 0.7576], ["O", 0.7031, 0.4935, 0.916], ["Ti", 0.0851, 0.0143, 0.7178], ["O", 0.7855, 0.9796, 0.8753], ["O", 0.7457, 0.1003, 0.7857], ["O", 0.9636, 0.1745, 0.9158], ["O", 0.3461, 0.413, 0.9056], ["O", 0.7908, 0.8334, 0.8321], ["Ti", 0.3289, 0.3356, 0.6723], ["O", 0.2183, 0.9935, 0.9063], ["O", 0.6727, 0.0126, 0.9203], ["O", 0.2833, 0.3525, 0.8394], ["O", 0.8533, 0.866, 0.9162], ["O", 0.5048, 0.0231, 0.9642], ["O", 0.521, 0.1616, 0.9145], ["O", 0.0787, 0.0412, 0.8486], ["Ti", 0.2065, 0.978, 0.8656], ["O", 0.841, 0.1676, 0.6437], ["O", 0.094, 0.2618, 0.7937], ["O", 0.7232, 0.6707, 0.8796], ["O", 0.8241, 0.0129, 0.6928], ["O", 0.495, 0.5175, 0.9619], ["O", 0.9896, 0.48, 0.9648], ["Ti", 0.4304, 0.2443, 0.7418], ["O", 0.9436, 0.9927, 0.7453], ["Ti", 0.76, 0.5953, 0.7265], ["Ti", 0.9663, 0.1466, 0.6686], ["Ti", 0.5607, 0.2244, 0.8738], ["O", 0.4374, 0.2824, 0.6976], ["O", 0.3386, 0.1769, 0.6462], ["O", 0.9052, 0.391, 0.803], ["Ti", 0.1717, 0.5123, 0.6723], ["O", 0.6921, 0.7226, 0.713], ["O", 0.0132, 0.5183, 0.6461], ["O", 0.8755, 0.5369, 0.7033], ["Ti", 0.8415, 0.5012, 0.9401], ["O", 0.3303, 0.1436, 0.9626], ["O", 0.3405, 0.5835, 0.7989], ["Ti", 0.9239, 0.265, 0.7814], ["O", 0.4827, 0.8193, 0.6898], ["O", 0.1606, 0.4907, 0.915], ["O", 0.6822, 0.4057, 0.8623], ["O", 0.377, 0.3385, 0.7673], ["Ti", 0.5258, 0.8561, 0.8958], ["O", 0.2955, 0.4685, 0.6916], ["Sc", 0.1621, 0.6807, 0.8884], ["Ti", 0.8475, 0.346, 0.7077], ["O", 0.1931, 0.85, 0.9628], ["O", 0.1738, 0.6725, 0.6904], ["O", 0.0162, 0.8301, 0.6994], ["O", 0.9947, 0.3399, 0.6886], ["O", 0.8632, 0.6734, 0.647], ["O", 0.6672, 0.8229, 0.646], ["O", 0.1674, 0.3525, 0.9631], ["Ti", 0.8667, 0.8536, 0.8699], ["O", 0.2768, 0.6059, 0.8638], ["O", 0.9954, 0.0192, 0.9647], ["O", 0.8513, 0.6304, 0.8227], ["O", 0.8819, 0.1426, 0.833], ["O", 0.6278, 0.4295, 0.7371], ["O", 0.8206, 0.6433, 0.9638], ["Ti", 0.2511, 0.4329, 0.8743], ["O", 0.9923, 0.0211, 0.6445], ["O", 0.5221, 0.8435, 0.8551], ["O", 0.6858, 0.3269, 0.9648], ["O", 0.3869, 0.1391, 0.8562], ["Ti", 0.7551, 0.8584, 0.748], ["O", 0.5084, 0.691, 0.9154], ["Ti", 0.0789, 0.2003, 0.8325], ["O", 0.5614, 0.5313, 0.8101], ["Ti", 0.6604, 0.1635, 0.9385], ["O", 0.3309, 0.6545, 0.9635], ["O", 0.3136, 0.6569, 0.6449], ["O", 0.0581, 0.3004, 0.8669], ["Ti", 0.3429, 0.8477, 0.6735], ["O", 0.6306, 0.9255, 0.738], ["Ti", 0.5717, 0.0137, 0.7657], ["Ti", 0.8308, 0.5728, 0.8787], ["O", 0.6834, 0.8202, 0.7859], ["O", 0.8338, 0.1652, 0.9651], ["Ti", 0.322, 0.9986, 0.9383], ["O", 0.9853, 0.5412, 0.8613], ["O", 0.1459, 0.6868, 0.8053], ["O", 0.6751, 0.1476, 0.865], ["O", 0.1602, 0.3316, 0.6452], ["Sc", 0.6839, 0.6705, 0.9295], ["Ti", 0.3677, 0.4382, 0.8006], ["Ti", 0.8542, 0.0014, 0.9397], ["O", 0.4855, 0.0036, 0.6455], ["Sc", 0.6857, 0.9494, 0.8233], ["O", 0.8072, 0.6963, 0.7621], ["Ti", 0.5083, 0.1749, 0.6726], ["Ti", 0.7339, 0.6825, 0.8026], ["O", 0.8957, 0.316, 0.7447], ["O", 0.9975, 0.7923, 0.8724], ["O", 0.3679, 0.0, 0.6932], ["O", 0.1682, 0.8257, 0.6462], ["O", 0.698, 0.8401, 0.9634], ["O", 0.1343, 0.1669, 0.6926]]}, "definitions": "The barrier for holes is the channel's valence edge less the insulator's, and that for electrons is the insulator's conduction edge less the channel's. By our own rule, the glass's valence edge passes over one filled level for every 20 anions, which in oxides usually puts it 0.2 to 0.7 eV under the highest, and with nitrogen can put it further. Its conduction edge passes over up to as many empty levels that are spread over fewer than ten atoms.", "run_times": ["r²SCAN and HSE06 on the channel's crystal (8 atoms): 8 s on 16 vCPUs (Intel Xeon).", "melt, quench and vibrations of the glass with PET-MAD, 6 runs (106 atoms): 1,578 to 1,669 s each on 4 vCPUs (AMD EPYC).", "r²SCAN relaxation of the glass in the DFT code, 6 runs (106 atoms): 140 to 824 s each on 16 vCPUs (AMD EPYC, Intel Xeon).", "levels of the glass in the DFT code, once with HSE06 and twice with dielectric-dependent PBE0, 6 runs (106 atoms): 296 to 1,146 s each on 16 vCPUs (AMD EPYC, Intel Xeon).", "melt and quench of the insulator on the channel with PET-MAD, 10 runs (283 atoms): 790 to 1,764 s each on 16 vCPUs (AMD EPYC, Intel Xeon).", "r²SCAN relaxation of the stack in the DFT code, 10 runs (379 atoms): 223 to 620 s each on 16 vCPUs (AMD EPYC, Intel Xeon)."]}